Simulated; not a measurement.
{"formula": "LaCu2O4", "space_group": "I4_1/a", "property": "dielectric response", "method": {"name": "r²SCAN finite displacements for the vibrations and the Born charges, by forces and Berry phases, and HSE06 perturbation theory for the electronic permittivity, at 0 K, in its magnetic order and averaged over that order's domains", "program": "dft", "known_error": "In our tests of this method on magnetic insulators in which HSE06 gave a value, most of them with a U, the electronic permittivity was typically 5% from the measured one (12 crystals, whose mean errors reached 10%), and the static one typically 7% (15, many measured at room temperature, whose mean errors reached 21%)."}, "notes": ["Perturbation theory here doesn't take r²SCAN with spin, so the electronic permittivity is HSE06's, on the same structure.", "The indices and the reflectance, at normal incidence, hold well below the gap and above the vibrations, and the polarisability is by Clausius and Mossotti's relation. A single permittivity is a mean over directions, and the single index and the reflectance follow from the mean electronic permittivity. The principal indices are listed lowest first, and the birefringence is their spread.", "Tensors have x along a and y in the plane of a and b, and a Born tensor is that of the atom at its site's listed position, with a row for each direction of the field.", "The listed frequencies are harmonic, at Γ and transverse, with each degenerate set given once. Stability away from Γ wasn't calculated.", "The remaining notes are on the crystal's structure and ground state.", "r²SCAN can choose the wrong magnetic order, or give one to a crystal that really has none."], "caution": "Some of these results are doubtful; see the notes after them.", "structure": {"origin_choice": 2, "cell": {"a": 5.88, "c": 9.743}, "sites": [["La", "4a", 0, 0.25, 0.125], ["Cu", "8d", 0, 0, 0.5], ["O", "16f", 0.1429, 0.0249, 0.3261]], "relaxed_in": "r²SCAN", "starting_structure": "a calculated one from the Alexandria database"}, "values": {"static_permittivity": 12.8, "electronic_permittivity": 5.83, "ionic_permittivity": 6.99, "refractive_index": 2.41, "principal_refractive_indices": [2.285, 2.285, 2.656], "birefringence": 0.371, "reflectance_below_the_gap": 0.172, "electronic_polarisability_Å3_per_formula_unit": 12.4, "static_permittivity_tensor": [[12.5, 0, 0], [0, 12.5, 0], [0, 0, 13.5]], "electronic_permittivity_tensor": [[5.22, 0, 0], [0, 5.22, 0], [0, 0, 7.05]], "born_charges_e": [{"site": "La", "mean": 4.41, "tensor": [[4.45, -0.06, 0], [0.06, 4.45, 0], [0, 0, 4.33]]}, {"site": "Cu", "mean": 1.67, "tensor": [[2.26, 0.58, -0.32], [0.4, 0.9, 0.38], [0.12, 0.12, 1.85]]}, {"site": "O", "mean": -1.94, "tensor": [[-1.66, -0.11, 0.27], [-0.05, -2.14, -0.14], [0.08, 0.01, -2.01]]}], "infrared_active_frequencies_cm-1": [134, 146, 179, 187, 188, 259, 338, 388, 475, 493, 567, 570], "permittivity_that_each_adds": [0.75, 2.04, 0.4, 0.13, 0.21, 0.86, 0.52, 0.29, 1.0, 0.19, 0.38, 0.2], "other_optical_frequencies_cm-1": [148, 167, 167, 185, 249, 288, 303, 325, 412, 415, 417, 454, 491, 508, 525, 546, 612], "highest_polar_longitudinal_frequency_cm-1": 626}, "ground_state": {"method": "r²SCAN", "program": "dft", "energy_above_hull_meV_per_atom": 0, "magnetic_order": "antiferromagnetic"}, "notes_on_the_results": {"notes": ["Of the 6.99 that the ions add to the mean permittivity, 2.04 comes from the vibration at 146 cm⁻¹ (kinetic energy 48% La and 46% Cu), 1.00 from that at 475 cm⁻¹ (66% O and 34% Cu) and 0.86 from that at 259 cm⁻¹ (69% Cu and 23% O). The lowest vibration that adds 0.1 or more is at 134 cm⁻¹ (59% Cu, 31% La and 10% O), and adds 0.75. The polar vibrations' mean frequency, weighted by what each adds and taken over inverse squares, is 194 cm⁻¹.", "The lowest optical vibration's kinetic energy is 59% Cu, 31% La and 10% O, and the highest one's 90% O and 10% Cu.", "Where the gap without exact exchange is narrow or closed, as it is here, HSE06's electronic permittivity can be far off.", "The structure's symmetry forbids piezoelectricity.", "For comparison, the crystal was relaxed again and calculated wholly in PBEsol, with a U of 7 eV on Cu. Its volume there is 0.7% smaller. That gives a mean electronic permittivity of 9.00 and a static one of 15.9, with the lowest vibration at 130 cm⁻¹. That relaxation, and any run in PBEsol with phonons or Berry phases, count in this record's times, but not in its values.", "The remaining notes are on the crystal's structure and ground state.", "In its magnetic order, a distortion strains the crystal by up to 1.5% and shifts atoms by up to 0.05 Å, which is averaged out in the structure that is given.", "Without a U, the gap in r²SCAN of a compound with moments on an open d shell can be several times too narrow."]}, "run_times": {"this_property": ["r²SCAN finite-difference Γ-point phonons with their ground state (28 atoms, 128 k-points, spin-polarised): 2.3 h on 16 vCPUs (AMD EPYC).", "r²SCAN single point with Berry-phase polarisation, 43 runs (28 atoms, 180 k-points, spin-polarised): 5.0 to 11 min each on 16 vCPUs (AMD EPYC), summing to 6.0 h.", "HSE06 single point (28 atoms, 30 k-points, spin-polarised): 10 min on 16 vCPUs (AMD EPYC).", "HSE06 DFPT permittivity and Born charges with their ground state (28 atoms, 30 k-points, spin-polarised): 94 min on 32 vCPUs (AMD EPYC).", "PBEsol+U single point, 2 runs (28 atoms, 30 k-points, spin-polarised): 31 to 61 s each on 4 vCPUs.", "PBEsol+U single point (28 atoms, 128 k-points, spin-polarised): 66 s on 16 vCPUs (Intel Xeon).", "PBEsol+U search for the lowest filling of the orbitals (28 atoms, 8 k-points, spin-polarised, light settings): 63 s on 4 vCPUs (Intel Xeon).", "PBEsol+U relaxation (28 atoms, 63 k-points, spin-polarised, 9 steps): 4.0 min on 16 vCPUs (Intel Xeon).", "PBEsol+U single point with band energies, 3 runs (28 atoms, 128 k-points, spin-polarised): from 60 s (bands at 9 k-points) to 3.3 min (bands at 150 k-points) on 16 vCPUs, summing to 5.3 min.", "PBEsol+U DFPT Γ-point phonons, permittivity and Born charges with their ground state (28 atoms, 128 k-points, 512-point k-mesh for the field's response in a reduced basis, spin-polarised): 4.4 h on 32 vCPUs (Intel Xeon).", "Together these used 328 vCPU-hours."]}}